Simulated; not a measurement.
{"title": "Si₂H₅* → SiH* + SiH₄(g), at two bonded surface atoms (Si–Si₂H₅ and Si–H) on otherwise H-covered Si(110)", "sort": "elimination from an adsorbed fragment", "process": "epitaxy on Si from the vapour, or its doping, pretreatment or contamination", "equation": "Si₂H₅* → SiH* + SiH₄(g)", "surface": "H-covered Si(110): unreconstructed. Each dangling bond bears H, except at the reacting site. The site is two bonded surface atoms (Si and Si), of which the first bears Si₂H₅ and the second H. In the equation, * marks a group on the surface.", "series": [{"series": "elimination from an adsorbed fragment, as the reaction changes (crystal: Si; face: (110); cover of the other sites: H; site: two bonded surface atoms)", "what_changes": "the reaction", "here": "Si₂H₅* → SiH* + SiH₄(g), at two bonded surface atoms (Si–Si₂H₅ and Si–H)"}, {"series": "elimination from an adsorbed fragment, as the face changes (reaction: Si₂H₅* → SiH* + SiH₄(g); crystal: Si; cover of the other sites: H)", "what_changes": "the face", "here": "(110), at two bonded surface atoms (Si–Si₂H₅ and Si–H)"}, {"series": "elimination from an adsorbed fragment, as the crystal changes (reaction: Si₂H₅* → SiH* + SiH₄(g); face: (110); cover of the other sites: H; site: two bonded surface atoms)", "what_changes": "the crystal", "here": "Si, at two bonded surface atoms (Si–Si₂H₅ and Si–H)"}, {"series": "elimination from an adsorbed fragment, as the site's atoms change (reaction: Si₂H₅* → SiH* + SiH₄(g); crystal: Si; face: (110); cover of the other sites: H; site: two bonded surface atoms)", "what_changes": "the site's atoms", "here": "at two bonded surface atoms (Si–Si₂H₅ and Si–H)"}], "method": {"slab": "The slab has 5 atomic layers, and was built at the bulk's r²SCAN+rVV10 lattice constants. Its lowest layer is held, as is the underside's ending of H. The top's reconstruction and cover were chosen, and weren't tested against others. For this record DFT relaxed all but the 24 held atoms of the slab's 90 (Si₆₂H₂₈), in a periodic cell of 11.53 by 10.87 Å at 90° (1.25 nm²) that is 27.5 Å high.", "dft": "Plane-wave PAW DFT in our DFT code, with a cutoff of 510 eV (around which the plane waves fade out), a 2×2 mesh of k-points shifted from Γ by 0.5 and 0.5 of a step, Gaussian smearing of 0.02 eV and a dipole correction. Each gas is one molecule in a box, at the same cutoff. Structures were converged on r²SCAN+rVV10's own forces, to 0.03 eV/Å unless a doubt says otherwise, by our optimiser, in which a learned potential only chooses the next point. Each energy is then a single point with a search for lower electronic states, magnetic ones included. The values in HSE06-D3(BJ), rev-vdW-DF2, RPBE and ωB97M-V are such single points on r²SCAN+rVV10's structures, and not those methods' own minima or saddles. RPBE has no dispersion term, so can put a state that dispersion binds, as it does a large adsorbed molecule, far too high.", "search": "Paths were searched with the potential PET-MAD (PET-MAD-S 1.6, learned from r²SCAN without spin), with D3(BJ) added. From 1 choice of reacting atoms it relaxed 108 poses with the bonds half made, tried to climb from 16 of them to saddles, and drove the bonds from 10 other starts, and found 11 paths, repeats included. 2 of the lowest paths were then tried in DFT. The record gives one that runs downhill from the gas if there is one, and otherwise the lowest, preferring those without side reactions. A lower path, or another reaction altogether, may exist.", "clusters": "A value “on a cluster” is the slab's in ωB97M-V, plus the named method's less ωB97M-V's on H12Si4, which is cut from each structure around the reacting atoms, with H on its 6 cut bonds. A gas is its own cluster. Those runs are our DFT code's, all-electron and scalar-relativistic, with the functionals in x2c-TZVPPall with added diffuse functions, and with no counterpoise correction. CCSD(T) is on restricted Hartree–Fock orbitals, with a frozen core and frozen natural orbitals, in x2c-TZVPPall, and MP2 adds the step to x2c-QZVPPall with diffuse functions, without extrapolating. Whatever the cluster leaves out, such as most of a molecule's binding by dispersion, stays the hybrid's. As a test of the cut, the change from r²SCAN+rVV10 to ωB97M-V in the reaction energy differs by 0.13 eV between cluster and slab, or 6% of that value.", "zero_point_terms": "They are harmonic, from the vibrations of 9 atoms at and around the reacting bonds, with all the others held. Each is for r²SCAN+rVV10's own states, and needn't suit a method whose value is between others.", "warnings": "The optimiser's points go through the program's interface for dynamics, which can warn of a trajectory's energy whenever the search jumps to an unrelated structure. A real change of electronic state at a given structure shows against its single point, and is then listed as a doubt."}, "known_errors": ["This sort of step hasn't been checked against measurements. Where 17 of our saddles' energies from the gas were set against experiments, mostly for small molecules on silicon and metals, r²SCAN+rVV10 was off by 0.38 eV on average (70% of their mean size), and too low in 16. On the same structures the error was 0.30 eV (55%) in rev-vdW-DF2, 0.28 eV (51%) in RPBE.", "In 94 random steps of this kind, a second search with two to four times the tries found a path more than 0.1 eV lower, or one with no barrier, in 6, where barriers averaged 1.0 eV. Six slower ones hadn't ended, and neither search can find a mechanism that wasn't among its routes.", "On our structures, mostly of non-metals, VASP's single points repeated 133 of r²SCAN+rVV10's barriers to 0.008 eV on average (1% of their mean size), and 159 reaction energies to 0.012 eV (1%). A finer k-mesh moved such values by under 0.01 eV on average (under 1%), and by 0.17 eV at most.", "Energies are electronic ones, extrapolated to no smearing, with no zero-point, thermal or entropy terms and no spin–orbit coupling. They hold for this slab and coverage, and the slab's size wasn't varied for this case."], "reacting_bonds": {"site_and_mechanism": "the group's SiH₃ leaves with one of its own H atoms", "bonds_to_form": ["Si85–H89"], "bonds_to_break": ["Si84–Si85", "Si84–H89"]}, "outcome": "No saddle was found. The atoms were dragged into the product's bonding, and fell out of it when they were let go. So as far as it was followed, the step needs only the rise to the products apart. The rest of the way to the gas wasn't calculated.", "values": [{"quantity": "rise with no saddle", "definition": "The energy of the products apart less that of the surface before the step. r²SCAN+rVV10 found no saddle on the way. The other methods didn't test for one.", "eV": {"r²SCAN+rVV10": 2.15, "CCSD(T) on a cluster": 2.28, "HSE06-D3(BJ)": 2.21, "rev-vdW-DF2": 1.92, "RPBE": 1.69, "ωB97M-V": 2.22}, "agreement": "The slab's 4 methods with dispersion span 0.30 eV, or 14% of r²SCAN+rVV10's value.", "zero_point_term_to_add_eV": {"r²SCAN+rVV10": -0.11}}, {"quantity": "reaction energy", "definition": "The energy of the products apart less that of the surface before the step. It's negative where the step releases energy. The surface after was relaxed from this path's end, and may not be in its lowest form.", "eV": {"r²SCAN+rVV10": 2.15, "CCSD(T) on a cluster": 2.28, "HSE06-D3(BJ)": 2.21, "rev-vdW-DF2": 1.92, "RPBE": 1.69, "ωB97M-V": 2.22}, "agreement": "The slab's 4 methods with dispersion agree on the sign, and span 0.30 eV, or 14% of r²SCAN+rVV10's value. RPBE, without dispersion, has the same sign as r²SCAN+rVV10.", "zero_point_term_to_add_eV": {"r²SCAN+rVV10": -0.11}}], "states": {"about": "All of these are r²SCAN+rVV10's, unless a key names another method. An atom's number is its place in the cell, and a bonded neighbour is any atom within about 1.3 times the sum of the covalent radii, which at a saddle can be a mere contact. Energies count from the surface before the step, with any arriving gas far away. Stiff vibrations are the harmonic ones above 1300 cm⁻¹, of the atoms around the reacting bonds alone. Bader's charges are left out where their basins were doubtful, and on a slab with covalent bonds between like atoms, where their signs can mislead. Löwdin's are on another scale, and are too positive by the electrons that their orbitals miss, as their mean shows. A slab's gap and edges are those of the whole thin slab at its k-points, surface states and underside included, so they aren't the material's own. Those points omit Γ, so they can overstate even the slab's gap, and serve only to compare states. Where a molecule has no bound empty level, its LUMO is a state of its box. The dipole is the whole cell's, and is positive where its positive end is on top.", "in_order": [{"state": "the surface before the step", "is": "a minimum", "energy_eV": 0.0, "lengths_Å": {"Si85–H89": 3.15, "Si84–Si85": 2.34, "Si84–H89": 1.48}, "stiff_vibrations_per_cm": [2119, 2186, 2206, 2212, 2217, 2223], "bonded_neighbours_Å": {"Si84": "H89 1.48, H90 1.49, Si85 2.34, Si5 2.36", "Si85": "H87 1.48, H88 1.48, H86 1.49, Si84 2.34", "H89": "Si84 1.48"}, "loewdin_charges_e": {"Si84": 0.25, "Si85": 0.4, "H89": -0.06, "mean of all atoms": 0.04}, "gap_eV": {"r²SCAN+rVV10": 2.05, "HSE06-D3(BJ)": 2.48}, "band_edges_from_the_vacuum_eV": {"r²SCAN+rVV10": {"highest_filled": -5.3, "lowest_empty": -3.26}, "HSE06-D3(BJ)": {"highest_filled": -5.55, "lowest_empty": -3.06}}, "dipole_e_Å": -0.01}, {"state": "the path's start", "is": "a minimum", "energy_eV": 0.0, "lengths_Å": {"Si85–H89": 3.15, "Si84–Si85": 2.34, "Si84–H89": 1.49}}, {"state": "the path's end", "is": "no minimum, but the point to which the atoms were dragged", "energy_eV": 2.1, "lengths_Å": {"Si85–H89": 1.48, "Si84–Si85": 5.13, "Si84–H89": 3.73}, "other_bonds_since_the_reactants": "H78–Si84 formed"}, {"state": "the surface after the step", "is": "a minimum", "stiff_vibrations_per_cm": [1346, 2099], "bonded_neighbours_Å": {"Si84": "H90 1.51, H78 1.74, Si5 2.44"}, "loewdin_charges_e": {"Si84": 0.11, "mean of all atoms": 0.04}, "gap_eV": {"r²SCAN+rVV10": 1.68, "HSE06-D3(BJ)": 2.16}, "band_edges_from_the_vacuum_eV": {"r²SCAN+rVV10": {"highest_filled": -5.36, "lowest_empty": -3.68}, "HSE06-D3(BJ)": {"highest_filled": -5.6, "lowest_empty": -3.44}}, "dipole_e_Å": -0.09, "other_bonds_since_the_reactants": "H78–Si84 formed"}, {"state": "the leaving gas", "is": "a molecule of SiH₄", "lengths_Å": {"Si85–H89": 1.48}, "stiff_vibrations_per_cm": [2238, 2243, 2243, 2244], "bonded_neighbours_Å": {"Si85": "H86 1.48, H88 1.48, H89 1.48, H87 1.48", "H89": "Si85 1.48"}, "loewdin_charges_e": {"Si85": 0.56, "H89": -0.08, "mean of all atoms": 0.05}, "homo_lumo_gap_eV": {"r²SCAN+rVV10": 8.81, "HSE06-D3(BJ)": 9.02}}]}, "structures": {"about": "Positions in Å of the reacting groups and the atoms that hold them, with the vacuum along +z. The slab is periodic in its plane, so two bonded atoms may be printed a cell apart. The minima and saddles are r²SCAN+rVV10's.", "the path's start": "Si5 5.76 2.70 14.93; H78 3.82 5.94 16.10; Si84 5.60 3.60 17.09; Si85 6.60 2.10 18.58; H86 8.07 2.06 18.36; H87 6.35 2.54 19.98; H88 6.05 0.74 18.41; H89 6.22 4.94 17.27; H90 4.16 3.73 17.44", "the surface after the step": "Si5 5.63 2.90 14.96; H78 3.89 5.57 15.99; Si84 4.87 4.35 16.77; H90 6.07 5.27 16.83"}, "run_times": ["relaxations with the learned potential PET-MAD and D3(BJ) (90 atoms): 25 s on 8 vCPUs (AMD EPYC).", "search for the step's paths with the learned potential PET-MAD and D3(BJ) (90 atoms): 1,823 s on 16 vCPUs (Intel Xeon).", "r²SCAN+rVV10 relaxation in our DFT code, with the learned potential PET-MAD choosing the steps, 2 runs (85 to 90 atoms): 28 to 39 s each on 16 vCPUs (AMD EPYC).", "r²SCAN+rVV10 single point in our DFT code, with a search for lower electronic states, 5 runs (85 to 90 atoms): 50 to 199 s each on 16 vCPUs (AMD EPYC).", "r²SCAN+rVV10 search for saddles and their ends in our DFT code, with the learned potential PET-MAD choosing the steps (90 atoms): 2,044 s on 16 vCPUs (AMD EPYC).", "r²SCAN+rVV10 relaxation of a molecule in our DFT code, with the learned potential PET-MAD choosing the steps (5 atoms): 30 s on 8 vCPUs (AMD EPYC).", "r²SCAN+rVV10 single point of a molecule in our DFT code, with a search for lower electronic states (5 atoms): 28 s on 8 vCPUs (AMD EPYC).", "rev-vdW-DF2 single point of a molecule in our DFT code, with a search for lower electronic states (5 atoms): 13 s on 8 vCPUs (AMD EPYC).", "RPBE single point of a molecule in our DFT code, with a search for lower electronic states (5 atoms): 7 s on 8 vCPUs (AMD EPYC).", "HSE06-D3(BJ) single point of a molecule in our DFT code, with a search for lower electronic states (5 atoms): 18 s on 8 vCPUs (AMD EPYC).", "ωB97M-V single point of a molecule in our DFT code, with a search for lower electronic states (5 atoms): 46 s on 8 vCPUs (AMD EPYC).", "rev-vdW-DF2 single point in our DFT code, with a search for lower electronic states, 2 runs (85 to 90 atoms): 55 to 63 s each on 16 vCPUs (AMD EPYC, Intel Xeon).", "RPBE single point in our DFT code, with a search for lower electronic states, 2 runs (85 to 90 atoms): 37 to 40 s each on 16 vCPUs (AMD EPYC).", "HSE06-D3(BJ) single point in our DFT code, with a search for lower electronic states, 2 runs (85 to 90 atoms): 14 to 16 s each on one H200.", "ωB97M-V single point in our DFT code, with a search for lower electronic states, 2 runs (85 to 90 atoms): 37 to 44 s each on one H200.", "r²SCAN+rVV10 force constants by finite differences in our DFT code, 2 runs (85 to 90 atoms): 142 to 337 s each on 16 vCPUs (AMD EPYC).", "r²SCAN+rVV10 force constants by finite differences in our DFT code (5 atoms): 104 s on 8 vCPUs (AMD EPYC).", "single points of a molecule or a capped cluster in HSE06-D3(BJ), ωB97M-V, r²SCAN+rVV10, in a triple-zeta basis, in our DFT code, 3 runs (5 to 16 atoms): 5 to 10 s each on 8 vCPUs (AMD EPYC).", "CCSD(T) of a molecule or a capped cluster in a triple-zeta basis, with MP2 in a quadruple-zeta one, in our DFT code, 3 runs (5 to 16 atoms): 8 to 114 s each on 8 vCPUs (AMD EPYC)."]}